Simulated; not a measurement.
{"formula": "POF", "space_group": "P2_1", "property": "lattice thermal conductivity", "of": {"temperature_K": 300}, "method": {"name": "the phonons' Boltzmann equation with three-phonon, four-phonon and isotope scattering, and wave-like tunnelling between branches, on forces from r²SCAN+rVV10", "program": "The DFT code, phono3py 4.13 and FourPhonon 1.3, with our own scripts for the force constants", "known_error": "In our tests near 300 K, some in PBEsol, crystals that were too anharmonic for this method or had imaginary modes came out at 0.3 to 4 times the measured value."}, "notes": ["The crystal is taken as perfectly ordered, and any mixing of its elements on one kind of site, as in a solid solution, would usually lower the conductivity, and greatly if their masses differ widely.", "Wavevectors q are in the reciprocal axes of the conventional cell.", "The remaining notes are on the crystal's structure and ground state.", "The gap in r²SCAN+rVV10 is typically 20 to 30% too narrow, by our tests."], "caution": "Some of these results are doubtful; see the notes after them.", "values": {"conductivity_W_per_m_K": null}, "structure": {"cell": {"a": 4.545, "b": 4.298, "c": 4.873, "beta": 106.96}, "sites": [["P", "2a", 0.0522, 0, 0.2215], ["O", "2a", 0.1312, 0.7855, 0.9685], ["F", "2a", 0.3848, 0.1521, 0.323]], "relaxed_in": "r²SCAN+rVV10", "starting_structure": "a calculated one from the Alexandria database"}, "ground_state": {"method": "r²SCAN+rVV10", "program": "dft", "energy_above_hull_meV_per_atom": 127, "magnetic_order": "none"}, "notes_on_the_results": {"notes": ["The conductivity isn't settled, since the calculation gives its phonons a mean width of 11.3% of their frequencies, which is too wide for the method, whose limit is 8%. That width may be the method's error, since the crystal has stiff bonds, with phonons up to 999 cm⁻¹, and where such bonds swing, as in a molecular ion, this method can overstate four-phonon scattering. Without four-phonon scattering, whose calculated rates are unsure once they are so high, the mean width would be 4.4%. The fitted force constants give no imaginary phonon.", "Much of the heat would pass by tunnelling between modes, which this method overestimates in a crystal of weakly bound layers, chains or molecules. The solution itself came to 1.25 W/(m K), as a mean over directions. That and the figures below may be far off, and count as no values. In our tests, crystals that were too anharmonic mostly came out at 0.4 to 0.9 times their measured conductivities, but CuI at 4 times. The force constants were fitted to the forces in 244 randomly displaced supercells, with Born charges found by perturbation theory with r²SCAN.", "By direction, the solution came to 0.59 W/(m K) along a, 2.51 along b and 0.58 along c, and its principal values are 0.50, 0.74 and 2.51. The lowest lies 36° from c. The lowest isn't settled, since much of it is tunnelling between modes, which this method overestimates across weakly bound layers or chains. The middle principal value, 0.74, may be too high, since 43% of it is tunnelling between modes, which this method overestimates across weakly bound chains or molecules.", "The heat capacity is 1.93 MJ/(m³ K). In displacements as large as classical thermal motion's, the cubic forces are 15% of the harmonic ones. The strongest bonds set that figure, which says little of a loosely held atom. Over all the modes, most of which carry little heat, the phonons' widths are on average 11.3% of their frequencies, and would be 4.4% without four-phonon scattering. Four-phonon collisions make 35% of the scattering of those that carry the heat.", "Half of the heat is carried by phonons below 323 cm⁻¹, and nine tenths below 654, in a spectrum that reaches 999 and whose widest gap runs from 148 to 240. Half is carried by free paths of over 2.4 nm, in modes that hold 5.7% of the heat capacity. Half is carried by phonons that are faster than 2.8 km/s, and half by those that live longer than 0.84 ps. These medians follow whichever modes still carry the heat, so more scattering can raise them.", "By frequency, in steps of 100 cm⁻¹ from zero, the shares of the heat are 38, 2, 4, 30, 13, 1, 4, 1 and 5%, with 2% above 900. By branch, counted from the lowest at each wavevector, the first 6 carry 12, 13, 11, 3, 1 and 1%, and the other 12 together 60%.", "These are the 8 modes with the largest shares of the heat on this mesh of 2,197 wavevectors, each with its number of equivalent wavevectors, its frequency, speed and lifetime, and their joint share: branch 1 at q = (1/13, 0, −1/13), ×2, 9 cm⁻¹, 2.9 km/s, 12 ps, 0.8%; branch 3 at q = (1/13, 1/13, −1/13), ×4, 29 cm⁻¹, 3.9 km/s, 3.2 ps, 0.7%; branch 3 at q = (1/13, 1/13, 0), ×4, 35 cm⁻¹, 4.6 km/s, 1.8 ps, 0.5%; branch 3 at q = (0, 1/13, 1/13), ×4, 36 cm⁻¹, 4.5 km/s, 1.7 ps, 0.5%; branch 1 at q = (1/13, 0, 0), ×2, 9 cm⁻¹, 3.3 km/s, 5.5 ps, 0.5%; branch 1 at q = (1/13, 1/13, 0), ×4, 14 cm⁻¹, 2.8 km/s, 3.9 ps, 0.4%; branch 3 at q = (0, 0, 1/13), ×2, 15 cm⁻¹, 2.9 km/s, 6.9 ps, 0.4%; branch 3 at q = (0, 1/13, 0), ×2, 27 cm⁻¹, 4.3 km/s, 2.5 ps, 0.4%. The modes nearest Γ also stand for the longer waves that the mesh misses, so their shares, and those of the lowest frequencies, depend on the mesh. The four-phonon rates are sampled at random, so the lifetime and share of a mode that is scattered mostly that way can be far off.", "It would be 65% higher without four-phonon scattering, the same with one isotope of each element, and 2% lower by relaxation times, which treat every collision as resisting the flow. Tunnelling between modes gives 22% of it, or 0.28 W/(m K), which is left out of the shares of the heat above. Our own correction for the longest sound waves, which phono3py's mesh samples poorly, gives 3% of the conductivity. In grains of 100 nm, whose walls scatter every phonon, it is 1.22 W/(m K), or 98% as much. That includes 0.28 W/(m K) of tunnelling, which was calculated again with the walls' scattering added to the modes' widths. Of the heat in those grains, tunnelling aside, half is carried below 323 cm⁻¹ and nine tenths below 657, and the lowest three branches carry 34%. Tunnelling isn't calculated again for the mean values without four-phonon scattering and with one isotope of each element, but is held at 0.28 W/(m K).", "By the fitted force constants, the lowest optical mode at Γ is 79 cm⁻¹, with 61% of its kinetic energy on F, 26% on P and 13% on O; and the lowest mode of the waves that double the cell, at q = (0, 1/2, 1/2), is 39 cm⁻¹, with 49% of its kinetic energy on F, 32% on P and 19% on O. Under 40 cm⁻¹ the fit can be off by tens of cm⁻¹, and can hide a weak instability. A mode can be low because its atoms are heavy, so these shares needn't show which atom is held most loosely.", "At 300 K its phonons are strongly damped. Heat then also shifts their frequencies, which is left out, and can change the value by a third or more. The widths and the four-phonon share may be too high, and the conductivity too low, since the crystal has stiff bonds, with phonons up to 999 cm⁻¹, and where such bonds swing, as in a molecular ion, this method can overstate four-phonon scattering.", "A separate calculation of its harmonic spectrum, by frozen waves, found no imaginary mode at its own wavevectors.", "The remaining notes are on the crystal's structure and ground state.", "The crystal's relaxation moved far from the starting structure.", "The crystal's relaxation began in space group P1 with 6 atoms in the primitive cell, and ended within 0.03 Å of the higher symmetry of space group P2_1."]}, "run_times": {"this_property": ["Drawing of randomly displaced supercells: 1 s on 4 vCPUs (Intel Xeon).", "r²SCAN+rVV10 single point, 246 runs: from 6 s (18 atoms, 9 k-points) to 18 s (30 atoms, 12 k-points) on 4 vCPUs (Intel Xeon), summing to 45 min.", "r²SCAN+rVV10 single point, 2 runs (30 atoms, 16 k-points): 3 to 8 s each on 16 vCPUs.", "r²SCAN DFPT permittivity and Born charges with their ground state (6 atoms, 96 k-points, further k-points of its own for the field's response): 25 s on 4 vCPUs (Intel Xeon).", "phono3py and FourPhonon, phonon Boltzmann transport with three-phonon scattering and randomly sampled four-phonon processes, after a fit of force constants to given forces (6 atoms, 2,197 three-phonon q-points): 7.5 min on 16 vCPUs (AMD EPYC).", "Together these used 5.1 vCPU-hours."]}}